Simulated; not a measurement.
{"formula": "MnPdZn2", "space_group": "Fm-3m", "property": "relaxed structure and formation energy", "method": {"name": "r²SCAN", "program": "dft", "known_error": "On magnetic metals in our tests, it missed measured formation enthalpies by 0.08 eV per atom and volumes by 2% on average. Its competing phases and elements may have used any of our builds. Put on one zero, their energies agreed within 0.13 meV per atom in nine of ten, but about one magnetic run in fifty ended in another state."}, "notes": ["A learned potential took the relaxation's first steps, and DFT finished it. No distortion of lower symmetry was looked for, except any that an order of spins or orbitals brings, so the crystal may be unstable against one.", "The hull is built from a list of measured and predicted phases of these elements, in the same method. Most of those were relaxed by a learned potential and then loosely by DFT, which in a few left the potential's cell as it was.", "In our tests the cohesive energies of 22 transition metals missed by 0.4 eV per atom on average, and a compound carries its elements' errors in proportion.", "The states at the Fermi level are averaged over about 0.1 eV.", "The formation energy is relative to antiferromagnetic δ-Mn (lower in r²SCAN than its usual form), fcc Pd (ferromagnetic in r²SCAN, unlike the real metal; the moments lower that metal by about 10 meV per Pd atom) and hcp Zn.", "Our list of phases has no other structure of this formula, so none was compared.", "r²SCAN can give a metal moments that are too large, or that the real one lacks, and can choose the wrong order."], "values": {"formation_energy_eV_per_atom": -0.353, "energy_above_hull_meV_per_atom": 5, "cohesive_energy_eV_per_atom": 2.92, "band_gap_eV": 0.0, "states_at_fermi_level_per_eV_per_atom": 0.32, "unenhanced_sommerfeld_coefficient_mJ_per_K2_per_mol_of_atoms": 0.74, "density_g_per_cm3": 8.65, "volume_Å3_per_atom": 14.02, "magnetic_order": "ferromagnetic", "kind_of_order_is_decided_in_this_method": true, "net_moment_μB_per_formula_unit": 3.88, "dimensions_of_bonding": 3, "is_polar": false, "nearest_neighbours_Å": {"Mn–Zn": 2.63, "Pd–Zn": 2.63}, "neighbours": {"Mn": "8 Zn at 2.63 Å and 6 Pd at 3.04 Å", "Pd": "8 Zn at 2.63 Å and 6 Mn at 3.04 Å", "Zn": "4 Pd at 2.63 Å, 4 Mn at 2.63 Å and 6 Zn at 3.04 Å"}, "lowest_mixture_of_other_formulas": [{"formula": "PdZn3", "space_group": "I4/mmm", "share_of_atoms": 0.5, "formation_energy_eV_per_atom": -0.376, "structure_is_from": "the Materials Project"}, {"formula": "Mn4PdZn", "space_group": "P4/mmm", "share_of_atoms": 0.375, "formation_energy_eV_per_atom": -0.253, "structure_is_from": "our own calculations"}, {"formula": "PdZn", "space_group": "P4/mmm", "share_of_atoms": 0.125, "formation_energy_eV_per_atom": -0.596, "structure_is_from": "the Materials Project"}], "energy_above_that_mixture_meV_per_atom": 5}, "structure": {"cell": {"a": 6.077}, "sites": [["Mn", "4a", 0, 0, 0], ["Pd", "4b", 0.5, 0.5, 0.5], ["Zn", "8c", 0.25, 0.25, 0.25]], "relaxed_in": "r²SCAN", "before_relaxation": {"source": "a calculated one from the Open Quantum Materials Database", "space_group": "Fm-3m", "cell": {"a": 6.098}, "sites": [["Mn", "4a", 0, 0, 0], ["Pd", "4b", 0.5, 0.5, 0.5], ["Zn", "8c", 0.25, 0.25, 0.25]]}}, "run_times": {"relaxation_and_ground_state": ["The learned potential PET-OMat, first guess at the structure, which DFT may not use (4 atoms): 10 s on 4 vCPUs (AMD EPYC).", "r²SCAN single point, 5 runs (spin-polarised): from 4 s (4 atoms, 6×6×6 k-mesh) to 16 s (8 atoms, 512 k-points, light settings) on 4 vCPUs, summing to 48 s.", "r²SCAN single point, 4 runs (spin-polarised): from 12 s (8 atoms, 864 k-points) to 29 s (16 atoms, 432 k-points) on 16 vCPUs (Intel Xeon), summing to 71 s.", "r²SCAN relaxation (4 atoms, 9×9×9 k-mesh, spin-polarised, 4 steps): 9 s on 4 vCPUs (Intel Xeon).", "r²SCAN relaxation, 4 runs (spin-polarised): from 11 s (4 atoms, 16×16×16 k-mesh, 4 steps) to 16 s (16 atoms, 196 k-points, 4 steps) on 16 vCPUs (Intel Xeon), summing to 53 s.", "r²SCAN single point with band energies (4 atoms, 16×16×16 k-mesh, bands at 132 k-points, spin-polarised): 26 s on 4 vCPUs (Intel Xeon).", "Together these used 39 vCPU-minutes."]}}